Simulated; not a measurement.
{"formula": "Na3LaHo2Te6", "space_group": "C2/m", "property": "orbital make-up of the electronic states", "method": {"name": "r²SCAN+rVV10, with Löwdin's projections of the states", "program": "our DFT code", "known_error": "In our tests on 61 crystals, our DFT code and VASP agreed within 0.05 eV on a centre and 1 point on a share nine times in ten, but another choice of orbitals often changes a share by 10 to 60% of itself, and typically moves a centre by 0.1 eV, or by 0.3 for an early metal's d and 0.7 for a metal's p."}, "notes": ["Our DFT code projects the states on free atoms' orbitals, made orthogonal by Löwdin's method, and our own script averages over energy, so counts and shares are approximate.", "A shell's centre is the mean energy of the middle 80% of its filled states, over all its element's atoms, and its marks are the means around their 10% and 90% points. Its count includes its share of the bonds, so a formally empty shell has one too.", "Energies are from the valence-band top, and states are counted down to −12 eV, or −17 for La 5d, Ho 5d, Te 5s and Te 5p. A shell may have gaps between its marks, so its centre is a mean and needn't be a level. Weight in a distant band can pull a mark far out, and the centre too.", "The shares of the highest filled and the lowest empty state are means over any states that are degenerate with them. Those within 0.3 eV can differ, since a flatter band nearby can outweigh that state.", "The rest of the states lies in shells that aren't named, such as most elements' outer s, or in no orbital, as between the atoms. Most metals' empty p shells aren't projected on, so their neighbours' counts and shares take in part of that weight.", "The d shells of La and Ho are wide enough to take in part of the neighbours' states, so their weight in the filled states can be too high.", "The f shell of La is empty in the free atom, so its count is mixed in from other states, and its weight in the filled states depends much on the projection.", "These states are calculated without spin–orbit coupling, which would split Te 5p.", "The remaining notes are on the crystal's structure and ground state.", "Ho is calculated as trivalent, with its 4f electrons held in the core, so their moment and levels are left out. Its PAW file is pslibrary's, regenerated with an added f projector that was set by agreement with VASP.", "The gap in r²SCAN+rVV10 is typically 20 to 30% too narrow, by our tests.", "With spin–orbit coupling a gap in r²SCAN+rVV10 is usually too narrow, so it needn't be nearer the real one than the gap without.", "The ground state's values with spin–orbit coupling are our DFT code's without it, plus the changes that VASP finds in r²SCAN, since our DFT code can't add it with our PAW files that hold 4f electrons in the core."], "caution": "The crystal's structure or ground state is in some doubt; see the notes after the results.", "values": {"filled_shells": {"La 5d": {"electrons_per_atom": 1.9, "centre_eV": null, "lower_mark_eV": null, "upper_mark_eV": -1.0}, "La 4f": {"electrons_per_atom": 0.2, "centre_eV": -1.01, "lower_mark_eV": -3.3, "upper_mark_eV": -0.3}, "Ho 5d": {"electrons_per_atom": 1.8, "centre_eV": null, "lower_mark_eV": null, "upper_mark_eV": -1.1}, "Te 5s": {"electrons_per_atom": 1.7, "centre_eV": -10.11, "lower_mark_eV": -10.5, "upper_mark_eV": -9.5}, "Te 5p": {"electrons_per_atom": 4.8, "centre_eV": -1.68, "lower_mark_eV": -2.9, "upper_mark_eV": -0.6}}, "shares_within_0.3_eV_of_the_valence_band_top_percent": {"Te 5p": 92, "La 4f": 3, "Ho 5d": 2, "La 5d": 1, "the rest": 1}, "shares_within_0.3_eV_of_the_conduction_band_bottom_percent": {"Ho 5d": 49, "La 5d": 31, "Te 5p": 8, "La 4f": 1, "the rest": 10}, "shares_of_the_highest_filled_state_percent": {"Te 5p": 95, "La 4f": 4, "the rest": 1}, "shares_of_the_lowest_empty_state_percent": {"Ho 5d": 51, "La 5d": 31, "Te 5p": 7, "the rest": 10}}, "structure": {"cell": {"a": 7.712, "b": 13.365, "c": 7.85, "beta": 109.18}, "sites": [["Na", "2a", 0, 0, 0], ["Na", "4g", 0, 0.3374, 0], ["La", "2d", 0, 0.5, 0.5], ["Ho", "4h", 0, 0.1673, 0.5], ["Te", "4i", 0.2328, 0, 0.7375], ["Te", "8j", 0.2473, 0.1731, 0.2621]], "relaxed_in": "r²SCAN+rVV10", "starting_structure": "a calculated one from the Alexandria database"}, "ground_state": {"method": "r²SCAN+rVV10", "program": "our DFT code", "energy_above_hull_meV_per_atom": 5, "magnetic_order_without_4f_moments": "none"}, "notes_on_the_results": {"notes": ["Part of La 5d lies far down, among the s bands, which pull its lower mark down to −8.8 eV, and can pull its centre too, which comes out at −2.47 eV, so neither is given as a value.", "Part of Ho 5d lies far down, among the s bands, which pull its lower mark down to −8.9 eV, and can pull its centre too, which comes out at −2.48 eV, so neither is given as a value.", "The remaining notes are on the crystal's structure and ground state.", "The ground state's band edges weren't searched for again with spin–orbit coupling, so its gap with that may be too wide."]}, "run_times": {"this_property": ["Our DFT code, r²SCAN+rVV10 single point with density of states (12 atoms, 4×4×4 k-mesh, 648-point k-mesh for the density of states): 81 s on 16 vCPUs (Intel Xeon)."]}}